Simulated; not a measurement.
{"step": "Ni(CH2CHCH)* → Ni* + CH2CHCH*", "face": "δ-Ni₂Si(100)", "about": "Part of a network of reactions for the thermal atomic layer deposition of Ni2Si on itself. The slab was cut from the crystal at rev-vdW-DF2's lattice (a = 5.016, b = 3.715, c = 7.040 Å), and is 6.9 Å thick, with its lowest 44% of atoms held and Ni outermost. In rev-vdW-DF2 it had the lowest surface energy, by only 1 to 3%, of 57 endings of 9 low-index faces that aren't polar, each in its smallest cell, at chemical potentials midway between those of the film's equilibria with its two neighbouring solids. In rev-vdW-DF2's tests of this slab with Cl, CO and an adatom, a finer k-mesh than the energies' moved an energy of adsorption by up to 0.007 eV (0.5%), a wider cell (where the site was the same) by 0.009 eV (0.7%), and more held layers by 0.07 eV (5.0%), where the percentages are of those energies' mean size. The film is taken to be this form of the crystal, though it may grow in another, or be amorphous.", "method": "Plane-wave PAW DFT in our DFT code. rev-vdW-DF2 made the structures and vibrations, from starts that learned potentials proposed, and r²SCAN+rVV10, optB88-vdW and RPBE are single points on those structures. optB88-vdW is close kin to rev-vdW-DF2, so their agreement shows little, and RPBE has no dispersion, so it binds large fragments too weakly. A star marks what is adsorbed. Each fragment is alone in its cell on a clean face, where a film that grows is crowded and rough. Energies are electronic, with no zero-point energy unless they say so. The slab is Ni48Si24, with its lowest 32 atoms held, in a cell of 1.05 nm² by 22.5 Å, with a dipole correction. Its k-mesh is 2×2 shifted for structures and 3×3 for energies, which are extrapolated from a Gaussian smearing of 0.2 eV. Each energy had a search for lower electronic states. rev-vdW-DF2's also tested for a magnet, and the other methods have spin only where it found one. Wavenumbers are with the slab held still, so by the reduced mass the stretch of a bond to one of its atoms is too low, by up to about half where that atom is much the lighter. Reactants and products are each at their lowest found, and apart, from runs that aren't among those timed here. Atoms count as bonded within 1.22 times the sum of their covalent radii plus 0.1 Å, and hollows of different stacking aren't told apart.", "search": "The learned potential PET-MAD began 32 scans, and refined the lowest, which it also tried at 24 other places. Another learned potential climbed from 32 copies of the lowest tops. DFT tried 2 of the lowest paths, and a lower one may exist. Moves between sites and conformers are taken to be faster than the step. One calculator jumped between all these structures, which is the likely cause of any warning on its trajectory's energy.", "known_errors": ["Against 15 barriers of small molecules on Ru, Rh, Ir and NiAl, derived from measurements (three are those of functionals that match molecular beams, one of them RPBE), the mean absolute error was 0.41 eV (46% of the mean size) in rev-vdW-DF2, 0.50 (55%) in r²SCAN+rVV10, 0.35 (39%) in optB88-vdW and 0.16 (18%) in RPBE. On average rev-vdW-DF2 put the 7 from the gas 0.56 eV (77%) too low, the 5 splittings on the surface 0.29 eV (31%) too low and the 3 recombinations 0.28 eV (22%) too high. In rev-vdW-DF2, 29 differences between them of over 0.2 eV (0.87 on average) were 58% off, and 86% had the right sign. So rev-vdW-DF2 missed our pass mark (0.2 eV and 25%, with differences under 50% off and 85% right in sign). RPBE met it. Trends between faces are barely tested. No measured case had a halogen, a precursor or a large ligand, or was on Mo or a silicide.", "In all 26 whole reactions that were checked against tabulated enthalpies (of metal halides, carbonyls and RuO₄), all four methods put the way from the gaseous precursor to the film too far uphill, by a mean 1.6 to 1.9 eV a molecule (47% to 57% of the mean size). Their spread doesn't show this error, and how it's shared among the steps is unknown.", "A random 162 steps were searched again on PET-MAD alone, about three times as hard and from another seed. In rev-vdW-DF2 its top was over 0.1 eV lower (about 14% of a typical barrier) in 24, and that much higher in 11. Only 10 of the lower ones were converged saddles that lead to the products, and those were at most 0.5 eV lower.", "As a test of the program alone, VASP made r²SCAN+rVV10 single points on the same structures for 1099 steps of smaller fragments without spin. Its barriers differed from our DFT code's by a mean 0.004 eV (0.6% of their mean size), and by at most 0.03."], "outcome": "The top is a saddle that was converged on DFT's forces, with a negative curvature along its mode. DFT relaxations from its two sides gave the structures before and after it. Those could stop at 0.05 eV/Å, so either may be a shelf and no true minimum.", "top_above_the_reactants_eV": {"rev-vdW-DF2": 0.41, "r²SCAN+rVV10": 0.54, "optB88-vdW": 0.36, "RPBE": 0.37, "range": "0.18 eV, 43% of their mean size (0.18 eV without RPBE)"}, "reaction_energy_eV": {"rev-vdW-DF2": 0.13, "r²SCAN+rVV10": 0.24, "optB88-vdW": 0.01, "RPBE": 0.03, "range": "0.23 eV, 224% of their mean size (0.23 eV without RPBE)", "signs": "too near zero to tell"}, "rates": {"about": "By transition-state theory, at kT/h over the highest in free energy of the top and the two sides, with no tunnelling, diffusion or count of equivalent paths. Where two fragments meet, a constant is per site, and is to be multiplied by both coverages. The adsorbate's atoms vibrate harmonically on a rigid slab, with imaginary modes and those under 50 cm⁻¹ raised to that, which understates the entropy of what is loosely bound.", "°C": [200, 300, 400], "forward": {"rev-vdW-DF2_zero_point_change_to_the_top_eV": -0.02, "rev-vdW-DF2_prefactor_over_the_top_at_300_°C_per_s": "5.2e+12", "log10_rate_constant_per_s": {"rev-vdW-DF2": [8.6, 9.4, 9.9], "r²SCAN+rVV10": [7.2, 8.2, 8.9], "optB88-vdW": [9.1, 9.8, 10.3], "RPBE": [9.0, 9.7, 10.2], "range": [1.9, 1.6, 1.4], "range_without_RPBE": [1.9, 1.6, 1.4]}}, "backward": {"rev-vdW-DF2_zero_point_change_to_the_top_eV": -0.06, "rev-vdW-DF2_prefactor_over_the_top_at_300_°C_per_s": "7.5e+12", "log10_rate_constant_per_s": {"rev-vdW-DF2": [10.5, 10.9, 11.3], "r²SCAN+rVV10": [10.3, 10.8, 11.1], "optB88-vdW": [9.8, 10.3, 10.7], "RPBE": [9.9, 10.5, 10.8], "range": [0.7, 0.6, 0.6], "range_without_RPBE": [0.7, 0.6, 0.6]}}}, "in_rev-vdW-DF2": {"apart": {"Ni(CH2CHCH)*": "Ni to 2 Ni and 2 Si; C to 1 Ni and 1 Si; C to 1 Ni; H to 1 Ni", "Ni*": "Ni to 4 Ni and 3 Si", "CH2CHCH*": "C to 1 Ni and 1 Si; C to 1 Ni (×2)"}, "along_the_path": {"before": {"eV_against_the_top_on_the_structures_mesh": -0.44, "parting_Ni1–C2_Å": 1.96, "bonded": "Ni to 4 Ni and 2 Si; C to 1 Ni (×2); C to 2 Ni"}, "top": {"eV_against_the_top_on_the_structures_mesh": 0.0, "parting_Ni1–C2_Å": 2.71, "bonded": "Ni to 4 Ni and 2 Si; C to 1 Ni (×2); C to 2 Ni"}, "after": {"eV_against_the_top_on_the_structures_mesh": -0.06, "parting_Ni1–C2_Å": 3.28, "bonded": "Ni to 3 Ni and 3 Si; C to 2 Ni (×2); C to 1 Ni"}}, "at_the_top": {"bonds_to_the_slab_Å": {"Ni1–Si(s)": [2.25, 2.27], "Ni1–Ni(s)": [2.4, 2.59, 2.67, 2.67], "C2–Ni(s)": [1.9], "C4–Ni(s)": [2.03], "C6–Ni(s)": [2.15, 2.3]}, "own_bonds_Å": {"C2–H3": 1.12, "C2–C4": 1.42, "C4–H5": 1.1, "C4–C6": 1.45, "C6–H7": 1.1, "C6–H8": 1.09}, "bader_charge_e": -0.54, "bader_charges_e": {"Ni1": -0.07, "C2": -0.27, "H3": -0.02, "C4": -0.1, "H5": 0.04, "C6": -0.21, "H7": 0.05, "H8": 0.04}, "work_function_eV": {"clean": 4.95, "with_it": 4.58}, "d_band_centre_of_the_bonded_atoms_when_clean_eV": -1.59, "largest_move_of_a_slab_atom_Å": 0.48, "wavenumbers_cm-1": "16 83 137 164 183 203 312 372 427 536 706 723 857 922 962 1028 1181 1216 1363 1407 2765 2946 2999 3074", "structure_Å": "Ni1 0.00 0.00 0.36; C2 1.93 1.55 1.45; H3 1.39 0.72 1.97; C4 1.50 2.81 1.95; H5 0.71 2.82 2.71; C6 2.07 4.10 1.62; H7 3.17 4.12 1.48; H8 1.69 4.94 2.19; Ni(s) -0.41 -0.45 -1.96; Ni(s) 1.27 1.36 -1.45; Si(s) -0.93 1.79 -0.63; Si(s) 1.85 -0.85 -0.66; Ni(s) -2.48 0.07 -0.64; Ni(s) 0.21 -2.46 -0.65; Ni(s) 3.15 1.01 0.09; Ni(s) 0.78 3.29 0.11; Ni(s) 2.40 5.13 -0.42"}}, "doubts": ["Some of these results are doubtful; see the notes after them."], "notes_on_the_results": {"doubts": ["On a rigid slab the saddle has no imaginary mode, so its lowest one is left out of the rates."]}, "run_times": ["a search for a fragment's poses with the learned potential PET-MAD (80 atoms): 508 s on 16 vCPUs (AMD EPYC).", "a search for a step's saddles with the learned potential PET-MAD (80 atoms): 1,911 s on 16 vCPUs (Intel Xeon).", "rev-vdW-DF2 search for a saddle and its ends in our DFT code, with the learned potential PET-MAD choosing the steps (80 atoms): 562 s on 16 vCPUs (Intel Xeon).", "rev-vdW-DF2 relaxation of a slab in our DFT code (72 atoms): 23 s on 16 vCPUs (AMD EPYC).", "rev-vdW-DF2 single point on a slab in our DFT code, with a search for lower electronic states, 3 runs (72 to 80 atoms): 21 to 1,388 s each on 16 vCPUs (AMD EPYC, Intel Xeon).", "r²SCAN+rVV10 single point on a slab in our DFT code, with a search for lower electronic states, 2 runs (72 to 80 atoms): 89 to 121 s each on 16 vCPUs (AMD EPYC).", "optB88-vdW single point on a slab in our DFT code, with a search for lower electronic states, 2 runs (72 to 80 atoms): 32 to 50 s each on 16 vCPUs (AMD EPYC).", "RPBE single point on a slab in our DFT code, with a search for lower electronic states, 2 runs (72 to 80 atoms): 26 to 30 s each on 16 vCPUs (AMD EPYC).", "searches for saddles and their ends with a learned potential, and not DFT (80 atoms): 38 s on one shared H100.", "rev-vdW-DF2 force constants of an adsorbate by finite differences in our DFT code, 2 runs (80 atoms): 290 to 947 s each on 16 vCPUs (AMD EPYC, Intel Xeon)."]}